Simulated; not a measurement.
{"material": "amorphous SiO₂/largely crystalline HfO₂ with an oxide layer of 75% Ti and 25% W", "family": "dipole layers between amorphous silica and largely crystalline hafnia", "design": {"dopant": "W", "codopant": "Ti", "share": 75}, "added_cations_1e14_per_cm2": {"Ti": 5.44, "W": 1.81}, "method": "Learned potentials made this structure. NEP89 quenched the two films, and PET-MAD relaxed them, and then, with every mass set to 25 u, melted the middle of the stack at 5000 K, held it at 3200 K for 4.5 ps, cooled it to 1400 K in 9 ps and then to 100 K, and relaxed it. r²SCAN at 500 eV (PAW, Γ point, dipole correction) then relaxed it for up to 12 steps, towards 0.12 eV/Å. Atoms tagged 0 stayed where the potentials put them, and those tagged 2 moved as one body. The undoped stacks' and crystalline oxides' values were calculated beforehand in the DFT code, with the same PAW files. A threshold shift is the vacuum step of a blank, which is the same stack with a layer of HfO₂, less this stack's.", "check_against_measurements": "This method missed its check: for six elements, differences between mean shifts were 0.32 V off, where 0.25 was allowed and predicting no change gives 0.44. That supports a large change's direction, and not its size. The other quantities are unchecked. Measured with Ti alone, in other stacks: about +0.25 V for 1 nm of its oxide (Maeng et al., Applied Physics Letters 96, 082905, 2010). No measured shift was compared for W.", "limits": "There is no silicon channel, gate metal or fixed charge, and the layer was put at the interface by hand. The potentials have no explicit long-range electrostatics. PET-MAD's energies favour large dipoles more than r²SCAN's do, so it probably exaggerates differences between layers. The slab's free faces can set its gap. The melt's height is fixed by an assumed volume for each oxide, which the added thickness mostly repeats.", "note": "This is one small glass. Its step scatters from glass to glass by 0.6 to 1.2 V, depending on the layer, so only the mean of many is a prediction. A state's shares are as the DFT code divides it among the atoms, and another division would give other shares.", "zero_of_the_shifts": "The blank only adds HfO₂ to HfO₂, which should shift nothing, yet its vacuum step lies 0.26 ± 0.05 V from that of the stack with no layer, for an unknown cause. So the zero of these shifts is unsure by about that much, and those from the blank were mostly more negative than the measured ones. This layer's mean shift is negative from the blank and positive from the stack with no layer, so the calculation doesn't show which way it moves a threshold.", "threshold_shift_of_all_cells_V": {"mean": -0.244, "standard_error": 0.078, "cells": 125, "mean_from_the_stack_with_no_layer": 0.011}, "r2SCAN": {"vacuum_step_hafnia_less_silica_eV": -1.245, "slab_gap_eV": 2.448, "highest_filled_state_shares": {"Si": 0.0, "O": 0.94, "Hf": 0.05, "Ti": 0.0, "W": 0.0}, "lowest_empty_state_shares": {"Si": 0.0, "O": 0.18, "Hf": 0.01, "Ti": 0.8, "W": 0.0}, "threshold_shift_V": -0.672, "largest_force_left_eV_per_angstrom": 0.09, "dopants": {"Ti": {"effective_coordination_number": 4.04, "oxygen_bond_angstrom": 1.849, "share_of_its_oxygens_on_Si": 0.33, "share_of_its_oxygens_on_Hf": 0.57}, "W": {"effective_coordination_number": 4.24, "oxygen_bond_angstrom": 1.832, "share_of_its_oxygens_on_Si": 0.11, "share_of_its_oxygens_on_Hf": 0.56}}, "Si_O_Si_bridges": 44, "oxygens_on_one_Si": 8, "O_O_bonds": 0}, "structure_from_the_learned_potentials": {"cell_angstrom": [10.5, 10.5, 29.0], "elements": "Si Si O O Si O Si O O O O O Si O O O Si O O O O Si O O Si O O O O O Si O O O O O O Si O O Si O O O Si O O O O O O Si O Si O O O Si O Si Si O Si Si Si Si Si O Si O Si O O O O Hf O Hf O O Hf O O Hf Hf Hf O Hf Hf O Hf O O O O O O O O Hf Hf O O O Hf Hf O Hf O O O O O Hf O O Hf Hf O O O Hf O O O O O Hf O O O Hf Hf O O O O Hf Hf Hf O O O O O O Ti Ti O O O Ti W O O Ti O O O O O O O O O Ti W O O Ti", "tags": "11101100101010010100111100111001100011101110011100100000011110100000011022212222111112112111122221212221221222112112221111211121112221221121212111111111111111111111111111", "positions_angstrom": [[10.394, 9.15, 10.19], [0.934, 7.702, 12.348], [9.577, 7.82, 9.742], [8.092, 8.083, 7.613], [0.293, 3.063, 8.919], [0.145, 9.02, 11.807], [3.524, 4.917, 7.638], [3.116, 3.634, 6.694], [10.166, 2.291, 10.172], [4.098, 6.416, 5.147], [4.17, 3.15, 11.247], [0.769, 2.7, 5.718], [8.939, 1.281, 10.464], [2.774, 8.664, 6.117], [2.64, 6.227, 7.28], [7.661, 1.728, 9.581], [5.498, 5.743, 5.779], [0.819, 4.483, 9.577], [1.29, 6.825, 5.191], [4.812, 10.078, 5.711], [3.694, 8.974, 10.642], [4.14, 4.581, 10.554], [0.939, 6.744, 11.04], [3.045, 0.923, 10.324], [6.309, 0.128, 5.905], [5.06, 5.32, 7.285], [6.948, 7.257, 10.453], [5.171, 7.779, 12.468], [3.463, 4.426, 9.12], [6.863, 2.955, 7.348], [2.055, 2.389, 6.674], [5.159, 1.919, 9.118], [10.497, 4.767, 15.63], [10.346, 6.828, 7.532], [1.585, 2.335, 8.232], [8.13, 5.674, 8.626], [9.39, 10.348, 9.879], [5.003, 0.877, 13.26], [5.358, 1.066, 11.677], [6.619, 6.899, 5.723], [1.276, 5.159, 11.0], [8.706, 1.202, 12.064], [2.438, 8.09, 12.781], [3.594, 10.123, 8.146], [2.75, 7.057, 5.886], [8.211, 5.036, 11.152], [5.681, 5.081, 10.268], [7.369, 9.295, 12.103], [6.418, 1.572, 5.146], [9.166, 7.465, 5.291], [6.474, 0.778, 13.929], [3.431, 10.082, 6.539], [10.021, 4.987, 5.78], [7.791, 7.989, 6.006], [2.642, 0.963, 6.176], [6.151, 4.342, 5.172], [6.517, 0.387, 7.49], [3.827, 8.733, 12.256], [1.342, 9.457, 9.483], [2.884, 9.967, 9.61], [4.434, 1.736, 10.542], [9.66, 3.036, 7.701], [7.196, 5.684, 10.059], [9.029, 7.041, 8.452], [10.364, 6.546, 5.921], [6.956, 3.012, 5.715], [6.589, 1.735, 8.375], [8.534, 3.008, 5.318], [9.867, 3.431, 6.126], [0.047, 6.903, 13.491], [6.751, 7.829, 11.95], [7.341, 9.453, 5.452], [5.995, 7.287, 23.848], [8.387, 9.036, 21.841], [3.188, 0.286, 23.796], [3.822, 5.414, 16.036], [5.666, 2.037, 22.037], [9.804, 0.283, 22.326], [5.994, 0.287, 23.848], [3.138, 9.038, 21.839], [8.432, 8.589, 16.245], [4.989, 3.692, 16.245], [8.749, 1.113, 18.085], [0.133, 0.402, 18.44], [0.86, 4.057, 17.516], [7.139, 9.036, 23.426], [1.963, 7.221, 19.641], [7.984, 1.842, 19.697], [4.553, 7.287, 22.322], [1.759, 0.608, 19.724], [2.904, 9.236, 19.65], [4.308, 8.853, 18.142], [3.683, 1.962, 17.819], [5.666, 5.536, 22.036], [3.137, 2.038, 21.839], [0.746, 0.283, 23.852], [3.137, 5.54, 21.839], [6.37, 2.737, 18.887], [8.436, 3.788, 23.8], [8.527, 5.624, 19.698], [1.891, 5.534, 23.426], [5.995, 3.788, 23.85], [0.416, 9.035, 22.038], [1.438, 9.229, 18.175], [7.14, 5.536, 23.427], [1.89, 2.034, 23.426], [6.952, 0.182, 20.074], [7.14, 2.036, 23.427], [0.745, 3.785, 23.854], [3.186, 3.786, 23.795], [7.168, 7.376, 19.949], [4.433, 7.236, 20.174], [8.387, 2.038, 21.842], [3.144, 5.502, 19.756], [1.793, 6.113, 17.103], [3.187, 7.287, 23.798], [9.803, 7.284, 22.327], [4.554, 3.788, 22.322], [6.96, 5.489, 18.387], [9.847, 5.498, 18.093], [9.082, 3.737, 20.132], [0.446, 7.434, 18.291], [0.415, 5.534, 22.04], [9.411, 9.025, 18.046], [5.173, 7.026, 16.423], [1.877, 4.021, 19.234], [0.414, 2.035, 22.042], [3.23, 2.019, 19.741], [4.225, 3.782, 20.284], [9.628, 0.187, 20.227], [0.747, 7.284, 23.851], [1.892, 9.033, 23.426], [9.803, 3.784, 22.327], [9.741, 7.279, 20.066], [8.436, 7.287, 23.801], [8.436, 0.285, 23.799], [8.479, 4.513, 13.986], [5.695, 7.163, 18.572], [4.554, 0.288, 22.324], [8.078, 9.179, 19.702], [5.665, 9.037, 22.036], [4.2, 0.299, 20.198], [8.387, 5.539, 21.842], [4.406, 5.42, 18.144], [0.269, 4.565, 12.154], [2.496, 3.668, 16.157], [6.135, 3.944, 17.664], [9.198, 5.408, 12.64], [2.889, 5.26, 11.352], [3.414, 8.83, 15.535], [10.311, 7.637, 16.204], [6.231, 6.881, 14.617], [3.51, 2.029, 15.978], [4.184, 1.963, 14.16], [0.564, 2.177, 17.658], [0.914, 6.373, 15.3], [7.478, 6.856, 13.048], [8.796, 9.856, 14.775], [2.186, 0.992, 15.757], [6.297, 8.774, 15.094], [6.893, 8.708, 17.68], [7.722, 3.717, 16.626], [4.891, 0.469, 16.238], [2.508, 6.103, 14.651], [7.808, 6.623, 15.723], [8.631, 4.917, 15.77], [4.866, 9.178, 16.34], [5.135, 5.573, 14.407], [4.09, 10.03, 13.18], [7.971, 0.039, 13.288]]}, "structure_after_r2SCAN": {"cell_angstrom": [10.5, 10.5, 29.0], "elements": "Si Si O O Si O Si O O O O O Si O O O Si O O O O Si O O Si O O O O O Si O O O O O O Si O O Si O O O Si O O O O O O Si O Si O O O Si O Si Si O Si Si Si Si Si O Si O Si O O O O Hf O Hf O O Hf O O Hf Hf Hf O Hf Hf O Hf O O O O O O O O Hf Hf O O O Hf Hf O Hf O O O O O Hf O O Hf Hf O O O Hf O O O O O Hf O O O Hf Hf O O O O Hf Hf Hf O O O O O O Ti Ti O O O Ti W O O Ti O O O O O O O O O Ti W O O Ti", "tags": "11101100101010010100111100111001100011101110011100100000011110100000011022212222111112112111122221212221221222112112221111211121112221221121212111111111111111111111111111", "positions_angstrom": [[10.431, 9.105, 10.186], [0.985, 7.626, 12.305], [9.585, 7.792, 9.751], [8.092, 8.083, 7.613], [0.292, 3.056, 8.912], [0.171, 8.951, 11.807], [3.524, 4.917, 7.638], [3.116, 3.634, 6.694], [10.168, 2.283, 10.165], [4.098, 6.416, 5.147], [4.158, 3.072, 11.25], [0.769, 2.7, 5.718], [8.971, 1.233, 10.436], [2.774, 8.664, 6.117], [2.64, 6.227, 7.28], [7.678, 1.68, 9.569], [5.498, 5.743, 5.779], [0.841, 4.475, 9.533], [1.29, 6.825, 5.191], [4.812, 10.078, 5.711], [3.759, 8.843, 10.571], [4.18, 4.502, 10.546], [0.99, 6.7, 10.972], [3.106, 0.817, 10.374], [6.309, 0.128, 5.905], [5.06, 5.32, 7.285], [6.985, 7.15, 10.433], [5.21, 7.556, 12.375], [3.497, 4.391, 9.108], [6.863, 2.955, 7.348], [2.055, 2.389, 6.674], [5.16, 1.919, 9.109], [10.728, 4.359, 15.424], [10.346, 6.828, 7.532], [1.585, 2.335, 8.232], [8.13, 5.674, 8.626], [9.464, 10.322, 9.832], [5.193, 0.68, 13.16], [5.49, 1.002, 11.6], [6.619, 6.899, 5.723], [1.338, 5.117, 10.955], [8.782, 1.08, 12.037], [2.498, 7.995, 12.73], [3.594, 10.123, 8.146], [2.75, 7.057, 5.886], [8.265, 4.911, 11.109], [5.73, 4.959, 10.271], [7.4, 9.164, 12.067], [6.418, 1.572, 5.146], [9.166, 7.465, 5.291], [6.636, 0.562, 13.878], [3.431, 10.082, 6.539], [10.021, 4.987, 5.78], [7.791, 7.989, 6.006], [2.642, 0.963, 6.176], [6.151, 4.342, 5.172], [6.517, 0.387, 7.49], [3.911, 8.559, 12.176], [1.389, 9.384, 9.495], [2.929, 9.889, 9.614], [4.474, 1.672, 10.544], [9.66, 3.036, 7.701], [7.234, 5.583, 10.049], [9.029, 7.041, 8.452], [10.364, 6.546, 5.921], [6.956, 3.012, 5.715], [6.589, 1.735, 8.375], [8.534, 3.008, 5.318], [9.867, 3.431, 6.126], [0.15, 6.763, 13.425], [6.796, 7.691, 11.933], [7.341, 9.453, 5.452], [6.172, 6.8, 23.688], [8.565, 8.548, 21.681], [3.365, -0.201, 23.636], [4.004, 5.012, 15.878], [5.843, 1.549, 21.878], [9.982, -0.204, 22.167], [6.172, -0.2, 23.689], [3.315, 8.55, 21.679], [8.601, 8.254, 16.121], [5.141, 3.262, 16.131], [8.921, 0.648, 17.924], [0.316, -0.06, 18.288], [1.032, 3.586, 17.31], [7.316, 8.548, 23.266], [2.137, 6.765, 19.466], [8.155, 1.373, 19.535], [4.73, 6.799, 22.162], [1.937, 0.136, 19.571], [3.075, 8.754, 19.496], [4.467, 8.425, 17.99], [3.786, 1.505, 17.663], [5.843, 5.048, 21.876], [3.314, 1.55, 21.68], [0.923, -0.204, 23.692], [3.314, 5.052, 21.68], [6.55, 2.246, 18.686], [8.613, 3.3, 23.641], [8.676, 5.146, 19.527], [2.068, 5.046, 23.267], [6.172, 3.3, 23.69], [0.593, 8.548, 21.879], [1.608, 8.764, 18.012], [7.317, 5.048, 23.267], [2.068, 1.547, 23.267], [7.125, -0.281, 19.933], [7.317, 1.548, 23.267], [0.922, 3.297, 23.695], [3.363, 3.299, 23.635], [7.346, 6.894, 19.788], [4.608, 6.782, 20.021], [8.564, 1.55, 21.682], [3.316, 5.037, 19.599], [1.928, 5.717, 16.922], [3.364, 6.8, 23.638], [9.98, 6.797, 22.167], [4.731, 3.3, 22.163], [7.098, 5.018, 18.223], [9.9, 5.012, 17.792], [9.252, 3.264, 19.946], [0.622, 6.986, 18.115], [0.592, 5.047, 21.88], [9.592, 8.586, 17.916], [5.319, 6.652, 16.272], [2.0, 3.643, 19.034], [0.592, 1.547, 21.882], [3.427, 1.522, 19.597], [4.383, 3.305, 20.108], [9.803, -0.279, 20.066], [0.924, 6.797, 23.692], [2.069, 8.546, 23.266], [9.98, 3.297, 22.168], [9.93, 6.739, 19.876], [8.613, 6.799, 23.641], [8.614, -0.202, 23.639], [8.626, 4.436, 13.966], [5.859, 6.724, 18.42], [4.732, -0.2, 22.164], [8.236, 8.722, 19.555], [5.843, 8.55, 21.876], [4.385, -0.184, 20.034], [8.564, 5.051, 21.682], [4.529, 5.044, 17.971], [0.366, 4.486, 12.109], [2.654, 3.276, 15.994], [6.381, 3.454, 17.452], [9.276, 5.296, 12.588], [2.944, 5.228, 11.328], [3.6, 8.454, 15.376], [10.439, 7.206, 16.056], [6.434, 6.483, 14.58], [3.641, 1.629, 15.832], [4.343, 1.732, 14.057], [0.741, 1.717, 17.484], [1.101, 5.986, 15.126], [7.591, 6.722, 12.991], [8.97, 9.561, 14.689], [2.34, 0.584, 15.522], [6.482, 8.417, 14.991], [7.051, 8.304, 17.565], [7.959, 3.293, 16.425], [5.047, 0.097, 16.084], [2.714, 5.745, 14.494], [7.948, 6.287, 15.726], [8.892, 4.64, 15.816], [5.037, 8.807, 16.2], [5.376, 5.146, 14.311], [4.287, 9.839, 13.076], [8.14, -0.161, 13.241]]}, "run_times": ["melt and quench of 2 cells with the learned potential PET-MAD, 64 runs (170 atoms): 3,708 to 6,446 s each on 4 vCPUs (AMD EPYC).", "r²SCAN relaxation, 128 runs (170 atoms): 111 to 1,023 s each on 16 vCPUs (AMD EPYC, Intel Xeon).", "HSE06 single point, 4 runs (170 atoms): 633 to 946 s each on 16 vCPUs (AMD EPYC, Intel Xeon)."]}